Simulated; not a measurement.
{"formula": "ZnAl2Te4", "space_group": "P-42m", "property": "refractive index and optical absorption", "method": {"name": "r²SCAN+rVV10 by independent particles, moved to HSE06's gap, without excitons, local fields, phonons or spin–orbit coupling", "program": "dft", "known_error": "In our tests on 54 crystals with direct gaps over 1.2 eV, it missed the refractive index measured below the gap by 3% on average, while Abbe numbers were about a quarter too high, and absorption near the edge was often only half the measured."}, "notes": ["If p, d or f levels of Te form a band edge, spin–orbit coupling mixes them, which can brighten a weak or forbidden transition, though not one that parity forbids.", "The onsets share the error of HSE06's gap. In our tests on 150 semiconductors to which it gave 1 to 4 eV, HSE06 missed the measured gap by 0.3 eV on average, and was up to about 1 eV too narrow in ionic ones.", "The remaining notes are on the crystal's structure and ground state.", "The gap in r²SCAN+rVV10 is typically 20 to 30% too narrow, by our tests.", "With spin–orbit coupling a gap in r²SCAN+rVV10 is usually too narrow, so it needn't be nearer the real one than the gap without."], "caution": "Some of these results are doubtful; see the notes after them.", "values": {"refractive_index_at_long_wavelengths": 2.73, "electronic_permittivity": 7.45, "refractive_index_at_589_nm": 2.99, "refractive_index_at_589_nm_by_polarisation": {"across c": 2.99, "along c": 3.01}, "birefringence_at_long_wavelengths": 0.02, "birefringence_at_589_nm": 0.017, "abbe_number": null, "onset_of_direct_absorption_at_1_per_μm_eV": 2.62, "onset_above_band_gap_eV": 0.35, "onset_of_direct_absorption_at_10_per_μm_eV": 3.1, "direct_absorption_at_589_nm_per_μm": 0, "efficiency_of_an_ideal_solar_cell_0.5_μm_thick_by_direct_absorption_percent": 10.3}, "structure": {"cell": {"a": 5.91, "c": 6.054}, "sites": [["Zn", "1a", 0, 0, 0], ["Al", "2f", 0.5, 0, 0.5], ["Te", "4n", 0.2668, 0.2668, 0.235]], "relaxed_in": "r²SCAN+rVV10", "starting_structure": "a calculated one from the Alexandria database"}, "ground_state": {"method": "r²SCAN+rVV10", "program": "dft", "energy_above_hull_meV_per_atom": 6, "magnetic_order": "none"}, "notes_on_the_results": {"notes": ["Every transition is moved up by 0.35 eV, which makes the least direct gap 2.27 eV, as in HSE06. That is also its band gap.", "The transition across r²SCAN+rVV10's least direct gap, at Γ, is weak: its Kane energy 2|p|²/m is 0.01 eV, as a mean over polarisations (0.02 across c and 0.00 along c). That is summed over the 2 transitions within about 0.03 eV of the lowest. The first transition at that point whose mean Kane energy is 1 eV or more lies 0.37 eV higher.", "Direct absorption that is under 1 per μm, but can still matter in a thick piece, begins at the least direct gap of 2.27 eV.", "The polarisations' onsets lie close together: their spread, from where one reaches 1 per μm to where all do, is 0.07 eV.", "Up to 9 eV, the mean ε₂, smoothed by 0.1 eV, has a peak of 18 at 4.7 eV.", "The mean index rises by 0.2845 from 656 to 486 nm, for an Abbe number of 7.0, which doesn't count, since the crystal absorbs at or near those wavelengths.", "Sunlight (AM1.5G) offers 9.5 mA/cm² above the band gap of 2.27 eV, of which a film 500 nm thick on a mirror, with no reflection at its front, absorbs 5.7. With only the radiative loss of a perfect absorber with that gap, a film's efficiency would be 10.3%.", "Spin–orbit coupling, which is left out, narrows the least direct gap by 0.27 eV, and may move the onsets by as much. The absorption at 589 nm could then be much stronger.", "The remaining notes are on the crystal's structure and ground state.", "The crystal lies 6 meV per atom above another structure of this formula, a measured one (COD 1537369) in space group I-4."]}, "run_times": {"this_property": ["HSE06 single point with band energies, 2 runs (7 atoms, 54 k-points): 12 s (bands at 1 k-point) and 15 s (bands at 3 k-points) on 16 vCPUs (AMD EPYC).", "r²SCAN+rVV10 single point with independent-particle optics (7 atoms, 5×5×5 k-mesh, 79 bands, k·p interpolation between the k-points): 31 s on 4 vCPUs (AMD EPYC).", "r²SCAN+rVV10 single point with independent-particle optics (7 atoms, 5×5×5 k-mesh, 1 k-point for the optics, 14 empty bands): 21 s on 4 vCPUs (AMD EPYC).", "Together these used 11 vCPU-minutes."]}}